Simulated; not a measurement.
{"title": "Next cycle's ligand exchange, on α-cristobalite SiO₂(101) with 4.9 single silanols per nm²: first BCl₃ binds at O–H and loses Cl as HCl; then H₂O replaces the grafted group's Cl with OH, releasing HCl (twice); and in this step LaCp₃ binds at the grafted group's O–H and loses Cp as CpH", "sort": "next cycle's ligand exchange", "process": "Steps of this sort occur in a precursor's half-cycle of atomic layer deposition. These molecules and this surface are one of many combinations that were calculated for comparison, and need not be a working process.", "equation": "B–O–H* + LaCp₃ → B–O–La(C₅H₅)₂* + CpH", "notation": "A star marks what is bound to the surface. The atoms before a grafted atom count the surface's hydrogens that its ligands have taken, and it may be bonded to more. Cp is cyclopentadienyl.", "surface": "α-cristobalite SiO₂(101) with 4.9 single silanols per nm², carrying the product of O–H* + BCl₃ → O–BCl₂* + HCl, and then of O–BCl₂* + H₂O → O–BCl(OH)* + HCl, and then of O–BCl(OH)* + H₂O → O–B(OH)₂* + HCl. Its B atom is bonded to one O of the face's own", "molecules": ["BCl₃, boron trichloride", "H₂O, water", "LaCp₃, tris(cyclopentadienyl)lanthanum", "CpH, cyclopentadiene"], "series": [{"series": "on α-cristobalite SiO₂(101) with 4.9 single silanols per nm², at a grafted M–OH: LaCp₃ binds at O–H and loses Cp as CpH", "what_changes": "the hydroxide or amide that is grafted beneath", "here": "B(OH)₂"}], "method": {"slab": "The slab was cut from the bulk crystal, with two sheets of tetrahedra. Its lowest layers are held at the bulk's places, and their cut bonds are capped with H. Its top was annealed with the learned potential PET-MAD-S 1.6, and r²SCAN+rVV10 then chose among several forms. The cell has r²SCAN+rVV10's own lattice constants. For this record DFT relaxed all but the 40 held atoms of the slab's 116 (BSi₃₂H₁₇O₆₆), in a periodic cell of 12.86 by 12.86 Å at 99° (1.63 nm²) that is 27.5 Å high. Any DFT that went into making the slab beforehand, as for its lattice constants, was done in our DFT code, another plane-wave PAW code.", "dft": "Plane-wave PAW DFT in VASP 6.6.1, with a cutoff of 500 eV, the Γ point alone, Gaussian smearing of 0.01 eV and a dipole correction. Each gas is one molecule in a box, at the same cutoff. The PAW datasets are VASP's B_GW, C_GW_new, H_GW, La_GW, O_GW_new and Si, whose projectors are applied in real space on slabs. Structures were converged on r²SCAN+rVV10's own forces, to 0.03 eV/Å unless a doubt says otherwise, by our optimiser, in which a learned potential only chooses the next point. Each energy is then a single point from a fresh start, with its total moment held at a whole number. Where a closed shell on a slab had orbitals that polarise easily, or a narrow gap, a start with opposed moments was tried too, and a triplet if that won, if the gap was narrow or, in r²SCAN+rVV10, if one atom had filled and empty levels close together. A molecule with a small gap was tried at other total moments. Other methods began from r²SCAN+rVV10's moments, and on a slab kept an open shell's total. The lowest state is given, and that search can miss a lower one. The values in HSE06-D3(BJ), rev-vdW-DF2 and RPBE are such single points on r²SCAN+rVV10's structures, and not those methods' own minima or saddles. RPBE has no dispersion term, so can put a state that dispersion binds, as it does a large adsorbed molecule, far too high. The values on a finer k-mesh are single points on the same structures. Short launches in RPBE start each run, seed its spins, and print the charges of r²SCAN+rVV10's orbitals, which they then hold still. Their energies and forces, of which VASP can warn, aren't used.", "search": "Paths were searched with the potential PET-MAD (PET-MAD-S 1.6, learned from r²SCAN without spin), with D3(BJ) added. From 6 choices of reacting atoms it relaxed 224 poses with the bonds half made, tried to climb from 32 of them to saddles, and drove the bonds from 20 other starts, and found 36 paths, repeats included. The choices were of these sorts: at an OH bonded to one B, with that group's own hydrogen; at an OH bonded to one B, with the proton of a neighbour, an OH bonded to one B. A second learned potential made 185 further searches for saddles and relaxed 200 poses of the adsorbed gas. The path that is given began as the second potential's proposal. 9 of the lowest paths were then tried in DFT. The record gives one that runs downhill from the gas if there is one, and otherwise the lowest, preferring those without side reactions. Each saddle has a negative curvature in DFT, and was followed down on both sides. A lower path, or another reaction altogether, may exist. Any barrier between the gas and the path's start wasn't searched for in DFT.", "zero_point_terms": "They are harmonic, from the vibrations of 14 atoms at and around the reacting bonds, with all the others held. Each is for r²SCAN+rVV10's own states, and needn't suit a method whose value is between others. None is given for a value whose free molecule isn't wholly among those atoms. DFT's are from central differences of 0.03 Å, which soften the turning of an X–H, so that a free H₂'s or HF's reads up to about 200i cm⁻¹. "}, "known_errors": ["This sort of step missed our check against measurements. Against 4 measured apparent activation energies, of silanes with silica's OH and of water with Al–CH₃, with zero-point terms added, r²SCAN+rVV10 was off by 0.27 eV on average (31% of their mean size), and too low in 2. On the same structures the error was 0.26 eV (30%) in HSE06-D3(BJ), 0.28 eV (33%) in rev-vdW-DF2, 0.48 eV (56%) in RPBE. Of 5 differences over 0.3 eV between those cases, r²SCAN+rVV10 had the right sign in 3, and was off by 0.45 eV (55%) on average. One reference was measured in supercritical CO₂, and one is our slope through two measured rates. No barrier of a metal precursor, or on a nitride, was checked. As a rough test of energies, one molecule's ligand exchanges in r²SCAN+rVV10 released this share of a whole cycle's measured heat, which includes the film's condensation: 72% for Al₂O₃. These checks, and any counts of repeated searches, are from calculations in our DFT code, another code. On our DFT code's structures for 81 cases, VASP's barriers and energies differed from that code's by a mean 0.016 eV in r²SCAN+rVV10 (1.4% of their mean size), by 0.009 eV or less in HSE06-D3(BJ) and RPBE (under 1%), and by 0.031 eV in rev-vdW-DF2 (3%). In the 38 quickest of 64 cases that were repeated whole, r²SCAN+rVV10's values differed by a median 0.013 eV (1%). But three of those searches ended with another path or site, and had values up to fourfold, or 1.5 eV, apart.", "In 97 random steps of this kind, searched with one potential, a second search with twice the tries found a path more than 0.1 eV lower, or one with no barrier, in 16, where barriers averaged 0.9 eV. Three slower ones hadn't ended, and neither search can find a mechanism that wasn't among its routes.", "In our DFT code, a finer k-mesh moved barriers and reaction energies by under 0.01 eV on average (under 1%), and by 0.17 eV at most.", "Energies are electronic ones, extrapolated to no smearing, with no zero-point, thermal or entropy terms and no spin–orbit coupling. They hold for this slab and coverage, and the slab's size wasn't varied for this case."], "doubts": ["Some of these results are doubtful; see the notes after them."], "reacting_bonds": {"site_and_mechanism": "at an OH bonded to one B, with that group's own hydrogen", "bonds_to_form": ["H114–C128", "La117–O112"], "bonds_to_break": ["O112–H114"], "bonds_free_to_break_or_stay": ["La117–C128", "La117–C129", "La117–C130", "La117–C131", "La117–C132"]}, "outcome": "One saddle was found on the path. The path's largest rise is from the adsorbed complex to the products apart.", "values": [{"quantity": "barrier", "definition": "The energy of the saddle less that of the adsorbed complex. The path itself starts 0.14 eV above the latter, and no barrier between those two was calculated.", "eV": {"r²SCAN+rVV10": 0.76, "HSE06-D3(BJ)": 0.87, "rev-vdW-DF2": 0.65, "RPBE": 0.57, "r²SCAN+rVV10 on a finer k-mesh": 0.76}, "agreement": "The slab's 3 methods with dispersion span 0.22 eV, or 29% of r²SCAN+rVV10's value.", "zero_point_term_to_add_eV": {"r²SCAN+rVV10": -0.15}}, {"quantity": "saddle's energy from the gas", "definition": "The energy of the saddle less that of the reactants apart. It's negative where the saddle lies below the gas's level.", "eV": {"r²SCAN+rVV10": -0.6, "HSE06-D3(BJ)": -0.52, "rev-vdW-DF2": -0.54, "RPBE": 0.94, "r²SCAN+rVV10 on a finer k-mesh": -0.6}, "agreement": "The slab's 3 methods with dispersion agree on the sign, and span 0.08 eV, or 13% of r²SCAN+rVV10's value. RPBE, without dispersion, has the opposite sign to r²SCAN+rVV10."}, {"quantity": "reverse barrier", "definition": "The energy of the saddle less that of the path's end.", "eV": {"r²SCAN+rVV10": 0.47, "HSE06-D3(BJ)": 0.51, "rev-vdW-DF2": 0.44, "RPBE": 0.45, "r²SCAN+rVV10 on a finer k-mesh": 0.47}, "agreement": "The slab's 3 methods with dispersion span 0.07 eV, or 15% of r²SCAN+rVV10's value.", "zero_point_term_to_add_eV": {"r²SCAN+rVV10": -0.13}}, {"quantity": "largest rise", "definition": "Each method's own largest rise from one state to a later one, between the reactants and the products, among the states that it calculated. In r²SCAN+rVV10 it's from the adsorbed complex to the products apart.", "eV": {"r²SCAN+rVV10": 0.95, "HSE06-D3(BJ)": 0.87, "rev-vdW-DF2": 0.76, "RPBE": 0.94, "r²SCAN+rVV10 on a finer k-mesh": 0.95}, "agreement": "The slab's 3 methods with dispersion span 0.19 eV, or 20% of r²SCAN+rVV10's value.", "zero_point_term_to_add_eV": {"r²SCAN+rVV10": -0.07}}, {"quantity": "adsorption energy", "definition": "The energy of the adsorbed complex less that of the reactants apart. It's negative where the gas binds, before it reacts. Only places near the reacting sites were searched.", "eV": {"r²SCAN+rVV10": -1.36, "HSE06-D3(BJ)": -1.39, "rev-vdW-DF2": -1.19, "RPBE": 0.37, "r²SCAN+rVV10 on a finer k-mesh": -1.36}, "agreement": "The slab's 3 methods with dispersion agree on the sign, and span 0.20 eV, or 15% of r²SCAN+rVV10's value. RPBE, without dispersion, has the opposite sign to r²SCAN+rVV10."}, {"quantity": "reaction energy", "definition": "The energy of the products apart less that of the reactants apart. It's negative where the step releases energy. The surface after was relaxed from this path's end, and may not be in its lowest form.", "eV": {"r²SCAN+rVV10": -0.41, "HSE06-D3(BJ)": -0.54, "rev-vdW-DF2": -0.43, "RPBE": 0.06, "r²SCAN+rVV10 on a finer k-mesh": -0.4}, "agreement": "The slab's 3 methods with dispersion agree on the sign, and span 0.13 eV, or 32% of r²SCAN+rVV10's value. RPBE, without dispersion, has the opposite sign to r²SCAN+rVV10."}, {"quantity": "reaction energy to the lowest product found", "definition": "The same equation's energy, to the lowest product of a separate search over sites and conformers, which a learned potential proposed and DFT relaxed. No path to that product was calculated. This case's series take this value. Its route or site, before it relaxed: at an OH bonded to one B, with that group's own hydrogen. In it O115 is bonded to B111 and La117.", "eV": {"r²SCAN+rVV10": -0.88, "HSE06-D3(BJ)": -1.03, "rev-vdW-DF2": -0.89, "RPBE": -0.32, "r²SCAN+rVV10 on a finer k-mesh": -0.88}, "agreement": "The slab's 3 methods with dispersion agree on the sign, and span 0.15 eV, or 17% of r²SCAN+rVV10's value. RPBE, without dispersion, has the same sign as r²SCAN+rVV10."}, {"quantity": "reaction energy before anything leaves", "definition": "The energy of the path's end less that of the reactants apart.", "eV": {"r²SCAN+rVV10": -1.07, "HSE06-D3(BJ)": -1.02, "rev-vdW-DF2": -0.98, "RPBE": 0.49, "r²SCAN+rVV10 on a finer k-mesh": -1.07}, "agreement": "The slab's 3 methods with dispersion agree on the sign, and span 0.09 eV, or 8% of r²SCAN+rVV10's value. RPBE, without dispersion, has the opposite sign to r²SCAN+rVV10."}, {"quantity": "desorption energy of what leaves", "definition": "The energy of the products apart less that of the path's end. It includes the surface's relaxation afterwards, and no barrier to it was searched for.", "eV": {"r²SCAN+rVV10": 0.67, "HSE06-D3(BJ)": 0.48, "rev-vdW-DF2": 0.55, "RPBE": -0.43, "r²SCAN+rVV10 on a finer k-mesh": 0.67}, "agreement": "The slab's 3 methods with dispersion agree on the sign, and span 0.19 eV, or 28% of r²SCAN+rVV10's value. RPBE, without dispersion, has the opposite sign to r²SCAN+rVV10.", "zero_point_term_to_add_eV": {"r²SCAN+rVV10": -0.05}}], "rate_constants": {"about": "log₁₀ of rates in s⁻¹ over one saddle at one site, by harmonic transition-state theory. Each takes its method's energies, and r²SCAN+rVV10's quantum vibrations of the atoms that the zero-point terms cover, with those under 50 cm⁻¹ raised to that. The spread is that of the methods with dispersion. It isn't the whole error, since tunnelling, other paths, anharmonic motion and the other atoms' entropy are left out. None is given where a barrier is too low for the theory, or from a molecule that the method binds by under 3kT. They haven't been checked against measurements, and aren't rates of growth or etching.", "tables": [{"of": "From the adsorbed complex over the saddle. The molecule can desorb instead, so this doesn't rank gases by how readily they react. The products lie above this saddle, so the whole step can be far slower.", "rates": [{"celsius": 100, "log10_per_second": {"r²SCAN+rVV10": 4.4, "HSE06-D3(BJ)": 2.9, "rev-vdW-DF2": 6.0, "RPBE": null}, "spread_in_decades": 3.1}, {"celsius": 200, "log10_per_second": {"r²SCAN+rVV10": 6.2, "HSE06-D3(BJ)": 5.0, "rev-vdW-DF2": 7.4, "RPBE": null}, "spread_in_decades": 2.4}, {"celsius": 300, "log10_per_second": {"r²SCAN+rVV10": 7.3, "HSE06-D3(BJ)": 6.4, "rev-vdW-DF2": 8.3, "RPBE": null}, "spread_in_decades": 1.9}, {"celsius": 400, "log10_per_second": {"r²SCAN+rVV10": 8.2, "HSE06-D3(BJ)": 7.3, "rev-vdW-DF2": 9.0, "RPBE": null}, "spread_in_decades": 1.7}]}, {"of": "Backwards from the path's end over the saddle. The molecule can desorb instead, so this doesn't rank gases by how readily they react.", "rates": [{"celsius": 100, "log10_per_second": {"r²SCAN+rVV10": 8.0, "HSE06-D3(BJ)": 7.5, "rev-vdW-DF2": 8.4, "RPBE": null}, "spread_in_decades": 0.9}, {"celsius": 200, "log10_per_second": {"r²SCAN+rVV10": 9.0, "HSE06-D3(BJ)": 8.6, "rev-vdW-DF2": 9.3, "RPBE": null}, "spread_in_decades": 0.7}, {"celsius": 300, "log10_per_second": {"r²SCAN+rVV10": 9.6, "HSE06-D3(BJ)": 9.4, "rev-vdW-DF2": 9.9, "RPBE": null}, "spread_in_decades": 0.5}, {"celsius": 400, "log10_per_second": {"r²SCAN+rVV10": 10.1, "HSE06-D3(BJ)": 9.9, "rev-vdW-DF2": 10.4, "RPBE": null}, "spread_in_decades": 0.5}]}]}, "notes": ["HSE06-D3(BJ)'s exact exchange is on VASP's coarser grid (PRECFOCK = Fast). "], "states": {"about": "All of these are r²SCAN+rVV10's, unless a key names another method. An atom's number is its place in the cell, and a bonded neighbour is any atom within about 1.3 times the sum of the covalent radii, which at a saddle can be a mere contact. Energies count from the surface before the step, with any arriving gas far away. An imaginary wavenumber is from DFT's curvature along a direction that the optimiser's model gave, so its size is roughly a lower limit. Stiff vibrations are the harmonic ones above 1300 cm⁻¹, of the atoms around the reacting bonds alone. A slab's gap and edges are those of the whole thin slab at its k-points, surface states and underside included, so they aren't the material's own. Where a molecule has no bound empty level, its LUMO is a state of its box. The dipole is the whole cell's, and is positive where its positive end is on top. Bader's charges are from VASP's smooth valence density, in basins that critic2 found, and in tests lay up to 0.23 e from those of our DFT code (about 6% of Si's, and 10% of H's). Bader's charges are left out where their basins were doubtful, and on a slab with covalent bonds between like atoms, where their signs can mislead. Hirshfeld's are on another scale, and are usually several times smaller. ", "in_order": [{"state": "the surface before the step", "is": "a minimum", "lengths_Å": {"O112–H114": 0.96}, "stiff_vibrations_per_cm": [1346, 3807], "bonded_neighbours_Å": {"O112": "H114 0.96, B111 1.37", "H114": "O112 0.96"}, "bader_charges_e": {"O112": -1.44, "H114": 0.67}, "hirshfeld_charges_e": {"O112": -0.21, "H114": 0.19}, "gap_eV": {"r²SCAN+rVV10": 6.63, "HSE06-D3(BJ)": 7.7}, "band_edges_from_the_vacuum_eV": {"r²SCAN+rVV10": {"highest_filled": -8.05, "lowest_empty": -1.42}, "HSE06-D3(BJ)": {"highest_filled": -8.98, "lowest_empty": -1.28}}, "dipole_e_Å": 0.03}, {"state": "the arriving gas", "is": "a molecule of LaC₁₅H₁₅", "lengths_Å": {"La117–C128": 2.82, "La117–C129": 2.82, "La117–C130": 2.84, "La117–C131": 2.83, "La117–C132": 2.82}, "bonded_neighbours_Å": {"La117": "15 C at 2.81 to 2.85", "C128": "H133 1.08, C132 1.41, C129 1.42, La117 2.82", "C129": "H134 1.08, C130 1.41, C128 1.42, La117 2.82", "C130": "H135 1.08, C129 1.41, C131 1.41, La117 2.84", "C131": "H136 1.08, C130 1.41, C132 1.42, La117 2.83", "C132": "H137 1.08, C128 1.41, C131 1.42, La117 2.82"}, "homo_lumo_gap_eV": {"r²SCAN+rVV10": 3.19, "HSE06-D3(BJ)": 3.77}}, {"state": "the adsorbed complex", "is": "a minimum off the path, the lowest that was found with the gas whole, which may lie at another site", "energy_eV": -1.36, "lengths_Å": {"La117–C128": 2.83, "La117–C129": 2.88, "La117–C130": 2.91, "La117–C131": 2.88, "La117–C132": 2.82, "La117–O105": 2.74, "La117–H113": 3.06}, "bonded_neighbours_Å": {"O105": "H113 0.99, Si82 1.64, La117 2.74", "H113": "O105 0.99", "La117": "O105 2.74, 15 C at 2.79 to 2.91", "C128": "H133 1.08, C129 1.41, C132 1.42, La117 2.83", "C129": "H134 1.08, C128 1.41, C130 1.41, La117 2.88", "C130": "H135 1.08, C131 1.41, C129 1.41, La117 2.91", "C131": "H136 1.08, C130 1.41, C132 1.42, La117 2.88", "C132": "H137 1.08, C128 1.42, C131 1.42, La117 2.82"}, "gap_eV": {"r²SCAN+rVV10": 3.71, "HSE06-D3(BJ)": 4.41}, "dipole_e_Å": -0.1, "other_bonds_since_the_reactants": "O105–La117 formed"}, {"state": "the path's start", "is": "a minimum", "energy_eV": -1.22, "lengths_Å": {"H114–C128": 2.98, "La117–O112": 3.8, "O112–H114": 0.96, "La117–C128": 2.87, "La117–C129": 2.87, "La117–C130": 2.83, "La117–C131": 2.81, "La117–C132": 2.83}, "other_bonds_since_the_reactants": "O105–La117 formed"}, {"state": "the saddle", "is": "a saddle", "energy_eV": -0.6, "lengths_Å": {"H114–C128": 1.34, "La117–O112": 2.78, "O112–H114": 1.29, "La117–C128": 3.12, "La117–C129": 3.15, "La117–C130": 2.99, "La117–C131": 2.89, "La117–C132": 2.99}, "angles_deg": {"O112–H114–C128": 169, "La117–C128–H114": 60, "H114–O112–La117": 74, "C128–La117–O112": 52, "C129–La117–O112": 65, "C130–La117–O112": 90, "C131–La117–O112": 97, "C132–La117–O112": 75}, "imaginary_wavenumber_per_cm": 1012, "bonded_neighbours_Å": {"O112": "B111 1.34, La117 2.78", "H114": "C128 1.34", "La117": "O105 2.59, O112 2.78, H113 2.67, 15 C at 2.78 to 3.15", "C128": "H133 1.09, H114 1.34, C132 1.45, C129 1.45, La117 3.12", "C129": "H134 1.08, C130 1.38, C128 1.45, La117 3.15", "C130": "H135 1.08, C129 1.38, C131 1.44, La117 2.99", "C131": "H136 1.08, C132 1.39, C130 1.44, La117 2.89", "C132": "H137 1.08, C131 1.39, C128 1.45, La117 2.99"}, "gap_eV": {"r²SCAN+rVV10": 3.45, "HSE06-D3(BJ)": 4.26}, "dipole_e_Å": 0.15, "other_bonds_since_the_reactants": "O105–La117 formed"}, {"state": "the path's end", "is": "a minimum", "energy_eV": -1.07, "lengths_Å": {"H114–C128": 1.1, "La117–O112": 2.48, "O112–H114": 2.5, "La117–C128": 3.23, "La117–C129": 3.19, "La117–C130": 3.13, "La117–C131": 3.08, "La117–C132": 3.11}, "bonded_neighbours_Å": {"O112": "B111 1.33, La117 2.48", "H114": "C128 1.10", "La117": "O112 2.48, O105 2.62, H113 2.56, 14 C at 2.81 to 3.19", "C128": "H114 1.10, H133 1.10, C129 1.49, C132 1.50", "C129": "H134 1.08, C130 1.35, C128 1.49, La117 3.19", "C130": "H135 1.08, C129 1.35, C131 1.46, La117 3.13", "C131": "H136 1.08, C132 1.36, C130 1.46, La117 3.08", "C132": "H137 1.08, C131 1.36, C128 1.50, La117 3.11"}, "gap_eV": {"r²SCAN+rVV10": 2.73, "HSE06-D3(BJ)": 3.54}, "dipole_e_Å": 0.2, "other_bonds_since_the_reactants": "O105–La117 formed"}, {"state": "the surface after the step", "is": "a minimum", "lengths_Å": {"La117–O112": 2.31}, "stiff_vibrations_per_cm": [1419], "bonded_neighbours_Å": {"O112": "B111 1.32, La117 2.31", "La117": "O112 2.31, O105 2.53, 10 C at 2.79 to 2.86"}, "gap_eV": {"r²SCAN+rVV10": 3.9, "HSE06-D3(BJ)": 4.62}, "band_edges_from_the_vacuum_eV": {"r²SCAN+rVV10": {"highest_filled": -5.48, "lowest_empty": -1.58}, "HSE06-D3(BJ)": {"highest_filled": -5.89, "lowest_empty": -1.28}}, "dipole_e_Å": 0.05, "other_bonds_since_the_reactants": "O105–La117 formed"}, {"state": "the leaving gas", "is": "a molecule of C₅H₆", "lengths_Å": {"H114–C128": 1.1}, "bonded_neighbours_Å": {"H114": "C128 1.10", "C128": "H114 1.10, H133 1.10, C129 1.49, C132 1.50", "C129": "H134 1.08, C130 1.35, C128 1.49", "C130": "H135 1.08, C129 1.35, C131 1.46", "C131": "H136 1.08, C132 1.35, C130 1.46", "C132": "H137 1.08, C131 1.35, C128 1.50"}, "hirshfeld_charges_e": {"H114": 0.06, "C128": -0.07, "C129": -0.05, "C130": -0.06, "C131": -0.06, "C132": -0.05}, "homo_lumo_gap_eV": {"r²SCAN+rVV10": 4.14, "HSE06-D3(BJ)": 4.99}}]}, "structures": {"about": "Positions in Å of the reacting groups and the atoms that hold them, with the vacuum along +z. The slab is periodic in its plane, so two bonded atoms may be printed a cell apart. The minima and saddles are r²SCAN+rVV10's.", "the path's start": "O105 1.30 14.78 14.34; B111 2.21 11.25 14.70; O112 2.43 12.50 15.23; H113 1.70 13.89 14.51; H114 3.24 12.58 15.75; La117 1.62 15.87 16.79; C118 -0.81 17.35 16.87; C119 -0.54 17.06 15.51; C120 0.56 17.88 15.11; C121 0.96 18.64 16.22; C122 0.13 18.30 17.31; H123 -1.58 16.90 17.48; H124 -1.01 16.29 14.92; H125 0.99 17.92 14.12; H126 1.77 19.35 16.23; H127 0.18 18.73 18.30; C128 4.37 15.08 16.90; C129 4.23 15.67 15.63; C130 4.00 17.05 15.80; C131 3.99 17.31 17.19; C132 4.22 16.10 17.87; H133 4.61 14.04 17.11; H134 4.32 15.16 14.67; H135 3.84 17.78 15.02; H136 3.86 18.28 17.66; H137 4.30 15.97 18.94; C138 1.47 14.38 19.20; C139 0.19 14.96 19.06; C140 -0.47 14.32 17.99; C141 0.40 13.35 17.46; C142 1.60 13.38 18.20; H143 2.21 14.63 19.94; H144 -0.22 15.75 19.69; H145 -1.48 14.53 17.65; H146 0.18 12.69 16.63; H147 2.46 12.74 18.07", "the saddle": "O105 1.21 14.70 14.20; B111 2.08 11.44 14.79; O112 2.15 12.68 15.30; H113 1.66 13.80 14.37; H114 3.09 13.13 16.07; La117 1.03 14.74 16.78; C118 -1.18 16.48 16.90; C119 -0.61 16.65 15.62; C120 0.61 17.36 15.78; C121 0.79 17.61 17.15; C122 -0.31 17.05 17.85; H123 -2.12 15.98 17.11; H124 -0.98 16.22 14.70; H125 1.28 17.66 14.98; H126 1.61 18.15 17.60; H127 -0.47 17.10 18.92; C128 4.02 13.82 16.75; C129 4.08 15.10 16.06; C130 3.70 16.09 16.93; C131 3.43 15.50 18.21; C132 3.65 14.14 18.11; H133 4.74 13.03 16.53; H134 4.35 15.23 15.01; H135 3.61 17.15 16.69; H136 3.12 16.03 19.10; H137 3.56 13.42 18.92; C138 0.44 13.14 19.04; C139 -0.78 13.78 18.74; C140 -1.27 13.24 17.53; C141 -0.35 12.27 17.08; C142 0.70 12.20 18.01; H143 1.05 13.31 19.91; H144 -1.27 14.54 19.34; H145 -2.21 13.50 17.06; H146 -0.45 11.67 16.18; H147 1.57 11.55 17.94", "the path's end": "O105 1.21 14.72 14.21; B111 1.98 11.56 14.85; O112 1.98 12.78 15.38; H113 1.55 13.75 14.45; H114 4.19 13.34 16.41; La117 1.54 14.75 16.81; C118 -0.75 16.30 17.32; C119 -0.56 16.41 15.91; C120 0.56 17.25 15.69; C121 1.05 17.65 16.95; C122 0.25 17.06 17.95; H123 -1.53 15.74 17.81; H124 -1.12 15.88 15.15; H125 0.96 17.54 14.73; H126 1.87 18.34 17.11; H127 0.37 17.20 19.02; C128 4.72 14.30 16.42; C129 4.32 15.20 15.29; C130 3.99 16.42 15.79; C131 4.12 16.38 17.25; C132 4.52 15.14 17.63; H133 5.77 14.01 16.31; H134 4.32 14.91 14.25; H135 3.68 17.29 15.22; H136 3.94 17.23 17.91; H137 4.73 14.82 18.64; C138 1.92 14.06 19.54; C139 0.53 14.15 19.39; C140 0.11 13.08 18.57; C141 1.25 12.30 18.25; C142 2.37 12.92 18.83; H143 2.54 14.73 20.13; H144 -0.11 14.90 19.83; H145 -0.91 12.85 18.29; H146 1.26 11.41 17.65; H147 3.39 12.55 18.77"}, "notes_on_the_results": {"doubts": ["Another proposed path, which might be lower, came to nothing in DFT. What stays took another site."]}, "run_times": ["search for the lowest product with the learned potential PET-MAD and D3(BJ), 4 runs (116 to 147 atoms): 471 to 816 s each on 16 vCPUs (AMD EPYC).", "first guesses at the step's saddles with the learned potential PET-MAD and D3(BJ), 4 runs (116 to 147 atoms): 339 to 886 s each on 16 vCPUs (AMD EPYC).", "relaxations with a learned potential, and not DFT, 5 runs (114 to 147 atoms): 33 to 117 s each on one shared H100.", "checks of the proposed structures with the learned potential PET-MAD and D3(BJ), 5 runs (116 to 147 atoms): 45 to 556 s each on 8 vCPUs (AMD EPYC, Intel Xeon).", "r²SCAN+rVV10 relaxation in VASP, with the learned potential PET-MAD choosing the steps, 25 runs (112 to 147 atoms): 230 to 2,992 s each on 32 vCPUs (AMD EPYC, Intel Xeon).", "r²SCAN+rVV10 single point in VASP, after a rough start in RPBE, 34 runs (112 to 147 atoms): 189 to 4,055 s each on 32 vCPUs (AMD EPYC, Intel Xeon).", "r²SCAN+rVV10 relaxation of a molecule in VASP, with the learned potential PET-MAD choosing the steps, 5 runs (3 to 31 atoms): 92 to 3,383 s each on 8 vCPUs (AMD EPYC, Intel Xeon).", "r²SCAN+rVV10 single point of a molecule in VASP, after a rough start in RPBE, 7 runs (3 to 31 atoms): 51 to 882 s each on 8 vCPUs (AMD EPYC, Intel Xeon).", "search for the step's paths with the learned potential PET-MAD and D3(BJ) (147 atoms): 5,816 s on 16 vCPUs (AMD EPYC).", "searches for saddles and their ends with a learned potential, and not DFT, 3 runs (147 atoms): 37 to 267 s each on one shared H100.", "turning groups about their bonds, with no energies: 3 s on 4 vCPUs (Intel Xeon).", "r²SCAN+rVV10 search for saddles and their ends in VASP, with the learned potential PET-MAD choosing the steps (147 atoms): 39,404 s on 32 vCPUs (Intel Xeon).", "rev-vdW-DF2 single point in VASP, after a rough start in RPBE, 6 runs (116 to 147 atoms): 263 to 1,129 s each on 16 vCPUs (AMD EPYC, Intel Xeon).", "RPBE single point in VASP, after a rough start in RPBE, 6 runs (116 to 147 atoms): 150 to 942 s each on 16 vCPUs (AMD EPYC, Intel Xeon).", "HSE06-D3(BJ) single point in VASP, after a rough start in RPBE, 6 runs (116 to 147 atoms): 541 to 840 s each on 32 vCPUs (AMD EPYC, Intel Xeon).", "rev-vdW-DF2 single point of a molecule in VASP, after a rough start in RPBE, 2 runs (11 to 31 atoms): 161 to 1,277 s each on 8 vCPUs (AMD EPYC, Intel Xeon).", "RPBE single point of a molecule in VASP, after a rough start in RPBE, 2 runs (11 to 31 atoms): 73 to 498 s each on 8 vCPUs (AMD EPYC, Intel Xeon).", "HSE06-D3(BJ) single point of a molecule in VASP, after a rough start in RPBE, 2 runs (11 to 31 atoms): 51 to 2,410 s each on 8 vCPUs (AMD EPYC, Intel Xeon).", "r²SCAN+rVV10 force constants by finite differences in VASP, 5 runs (116 to 147 atoms): 2,196 to 10,573 s each on 32 vCPUs (AMD EPYC, Intel Xeon).", "r²SCAN+rVV10 force constants by finite differences in VASP, 2 runs (11 to 31 atoms): 2,359 to 7,269 s each on 8 vCPUs (AMD EPYC)."]}